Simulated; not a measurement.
{"formula": "CaMoRuP2", "space_group": "I-4m2", "property": "plasma frequency and Fermi velocity", "method": {"name": "r²SCAN", "program": "The DFT code and BoltzTraP2 26.3.1", "known_error": "In our tests on 28 metals, its plasma frequencies missed the measured ones by 13% in the median and were mostly too high, most of all in the magnets Fe and FeSn, at 1.7 and 2.6 times the measured."}, "notes": ["BoltzTraP2 interpolated the bands from 556 irreducible k-points. The sums over the Fermi surface are at 300 K, without spin–orbit coupling. The plasma frequency is Drude's, unscreened. All electrons are taken to have one mean free path λ, which isn't calculated. Correlations that make electrons heavier are left out."], "structure": {"cell": {"a": 4.154, "c": 9.721}, "sites": [["Ca", "2a", 0, 0, 0], ["Mo", "2c", 0, 0.5, 0.25], ["Ru", "2d", 0, 0.5, 0.75], ["P", "4e", 0, 0, 0.3666]], "relaxed_in": "r²SCAN", "starting_structure": "a calculated one from the Alexandria database"}, "values": {"plasma_frequency_eV": 3.07, "rms_fermi_velocity_1e5_m_per_s": 3.51, "resistivity_times_mean_free_path_1e-16_ohm_m2": 18.9, "lowest_plasma_frequency_eV": 1.66, "highest_plasma_frequency_eV": 3.58, "resistivity_times_mean_free_path_along_best_axis_1e-16_ohm_m2": 14.2, "resistivity_times_mean_free_path_along_worst_axis_1e-16_ohm_m2": 57.9}, "ground_state": {"method": "r²SCAN", "program": "dft", "energy_above_hull_meV_per_atom": 113, "magnetic_order": "none"}, "notes_on_the_results": {"notes": ["The plasma frequency is 3.58 eV in the ab plane and 1.66 along c, with a root mean square of 3.07. On their own k-mesh, these sums have 0.49 states per eV and atom at the Fermi level.", "The resistivity times λ is 14.2 × 10⁻¹⁶ Ω m² in the ab plane and 57.9 along c, with a harmonic mean of 18.9."]}, "run_times": {"this_property": ["r²SCAN single point with band energies, 4 runs (5 atoms, 512 k-points): from 10 s (bands at 89 k-points) to 21 s (bands at 320 k-points) on 4 vCPUs (AMD EPYC), summing to 67 s.", "r²SCAN single point with band energies (5 atoms, 512 k-points, bands at 556 k-points): 9 s on 16 vCPUs (AMD EPYC).", "BoltzTraP2, band interpolation and Boltzmann transport, 3 runs (5 atoms, 5 bands): from 3 s (89 irreducible k-points) to 4 s (556 irreducible k-points) on 4 vCPUs (Intel Xeon), summing to 11 s.", "Together these used 7.6 vCPU-minutes."]}}